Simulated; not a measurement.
{"fragment": "Rh(CH2CHCH2)3", "formula": "RhC9H15", "face": "Rh(111)", "about": "Part of a network of reactions for the thermal atomic layer deposition of Rh on itself. The slab was cut from the crystal at rev-vdW-DF2's lattice (a = 3.811 Å), and is 6.6 Å thick, with its lowest 50% of atoms held. In rev-vdW-DF2's tests of this slab with Cl, CO and an adatom, a finer k-mesh than the energies' moved an energy of adsorption by up to 0.01 eV (0.6%), a wider cell (where the site was the same) by 0.04 eV (2.1%), and more held layers by 0.06 eV (3.0%), where the percentages are of those energies' mean size. The clean slab has no moment in rev-vdW-DF2, but r²SCAN+rVV10 has a magnetic state that is 3 meV an atom lower, which isn't used.", "method": "Plane-wave PAW DFT. rev-vdW-DF2 made the structures and vibrations, from starts that learned potentials proposed, and r²SCAN+rVV10, optB88-vdW and RPBE are single points on those structures. optB88-vdW is close kin to rev-vdW-DF2, so their agreement shows little, and RPBE has no dispersion, so it binds large fragments too weakly. A star marks what is adsorbed. Each fragment is alone in its cell on a clean face, where a film that grows is crowded and rough. Energies are electronic, with no zero-point energy unless they say so. The slab is Rh100, with its lowest 50 atoms held, in a cell of 1.57 nm² by 27.5 Å, with a dipole correction. Its k-mesh is 2×2 shifted for structures and 3×3 for energies, which are extrapolated from a Gaussian smearing of 0.2 eV. Each energy had a search for lower electronic states. rev-vdW-DF2's also tested for a magnet, and the other methods have spin only where it found one. Free molecules and solids were relaxed in rev-vdW-DF2 too, in cells and meshes of their own, and each method has one cutoff for them and the slab. Atoms count as bonded within 1.22 times the sum of their covalent radii plus 0.1 Å, and hollows of different stacking aren't told apart. Wavenumbers are with the slab held still, so by the reduced mass the stretch of a bond to one of its atoms is too low, by up to about half where that atom is much the lighter.", "search": "The learned potential PET-MAD relaxed 64 starts, which were made by bringing the free molecule down onto the face, so a form that lies behind a barrier isn't among them. It then tried 32 changes to the lowest. Another learned potential relaxed 96 more starts. DFT relaxed 6 of the proposed structures. Its state came from none of those searches' starts, but from a second search or a saddle's descent.", "known_errors": ["Against 9 binding energies of H, O and small molecules on Ru, Rh and Ir, derived from measurements, the mean absolute error was 0.33 eV (29% of the mean size) in rev-vdW-DF2, 0.49 (43%) in r²SCAN+rVV10, 0.33 (29%) in optB88-vdW and 0.29 (25%) in RPBE. In rev-vdW-DF2, all of them were too strong. RPBE's error is mostly that of NH₃ and two alkanes, which it binds too weakly or not at all. In rev-vdW-DF2, 7 differences between them of over 0.2 eV (0.61 on average) were 25% off, and 100% had the right sign. So rev-vdW-DF2 missed our pass mark (0.2 eV and 25%, with differences under 50% off and 85% right in sign). Trends between faces are barely tested. No measured case had a halogen, a precursor or a large ligand, or was on Mo or a compound.", "In all 26 whole reactions that were checked against tabulated enthalpies (of metal halides, carbonyls and RuO₄), all four methods put the way from the gaseous precursor to the film too far uphill, by a mean 1.6 to 1.9 eV a molecule (47% to 57% of the mean size). Their spread doesn't show this error, and how it's shared among the steps is unknown.", "A random 75 early fragments were searched again, about three times as hard and from another seed. In rev-vdW-DF2 that found a state over 0.1 eV lower (3% of a mean formation energy) in 6 of them, by at most 0.8 eV. The larger ones among them had had about 50 to 65 starts on PET-MAD, where later ones have 112."], "first_starts_that_became_something_else_on_PET-MAD": {"Rh(CH2CHCH2)2* + CH2CHCH2*": 8}, "adsorption_energy_eV": {"reaction": "Rh(CH2CHCH2)3(g) → Rh(CH2CHCH2)3*", "rev-vdW-DF2": -2.86, "r²SCAN+rVV10": -3.39, "optB88-vdW": -2.84, "RPBE": -0.22, "range": "3.17 eV, 136% of their mean size (0.55 eV without RPBE)", "signs": "agree"}, "formation_energy_eV": {"reaction": "Rh(solid) + 9 CH4(g) → Rh(CH2CHCH2)3* + 10.5 H2(g)", "rev-vdW-DF2": 7.58, "r²SCAN+rVV10": 8.1, "optB88-vdW": 7.52, "RPBE": 11.28, "range": "3.76 eV, 44% of their mean size (0.58 eV without RPBE)", "signs": "agree"}, "desorption": {"about": "Whole, by detailed balance with an ideal gas, assuming that every collision sticks with no barrier, on 15 sites a nm². It may react sooner. The adsorbate's atoms vibrate harmonically on a rigid slab, with imaginary modes and those under 50 cm⁻¹ raised to that, which understates the entropy of what is loosely bound.", "°C": [200, 300, 400], "rev-vdW-DF2_zero_point_change_on_adsorbing_eV": -0.13, "free_energy_of_adsorption_at_10_Pa_eV": {"rev-vdW-DF2": [-1.48, -1.17, -0.87], "r²SCAN+rVV10": [-2.01, -1.7, -1.39], "optB88-vdW": [-1.46, -1.15, -0.85]}, "log10_rate_constant_per_s": {"rev-vdW-DF2": [-12.1, -6.6, -2.8], "r²SCAN+rVV10": [-17.6, -11.2, -6.8], "optB88-vdW": [-11.9, -6.5, -2.7], "range": [5.7, 4.7, 4.1]}, "unbound_at_this_structure_or_too_weakly_bound_for_a_rate_in": ["RPBE"]}, "in_rev-vdW-DF2": {"bonded": "Rh to 3 Rh; C to 1 Rh (×3); C to 2 Rh; H to 1 Rh", "bonds_to_the_slab_Å": {"Rh1–Rh(s)": [2.6, 2.65, 2.65], "C7–Rh(s)": [2.11], "C10–Rh(s)": [2.12], "C18–Rh(s)": [2.09], "C23–Rh(s)": [2.12, 2.5], "H24–Rh(s)": [1.86]}, "own_bonds_Å": {"Rh1–C2": 2.18, "Rh1–C5": 2.28, "C2–C5": 1.41, "C5–C7": 1.47, "Rh1–C13": 2.22, "C10–C13": 1.47, "Rh1–C15": 2.14, "C13–C15": 1.42, "Rh1–C21": 2.18, "C18–C21": 1.49, "C21–C23": 1.48, "C23–H24": 1.18}, "bader_charge_e": -0.19, "bader_charges_e": {"Rh1": 0.35, "C2": -0.09, "C5": -0.06, "C7": -0.1, "C10": -0.11, "C13": -0.06, "C15": -0.09, "C18": -0.11, "C21": -0.04, "C23": -0.16}, "work_function_eV": {"clean": 5.42, "with_it": 4.56}, "d_band_centre_of_the_bonded_atoms_when_clean_eV": -1.77, "largest_move_of_a_slab_atom_Å": 0.17, "wavenumbers_cm-1": "67 73 86 113 144 158 164 187 193 211 228 243 296 334 366 383 401 406 414 427 450 493 510 529 581 617 624 705 742 765 817 870 880 884 908 919 935 946 975 979 990 991 1005 1015 1070 1111 1148 1161 1167 1208 1214 1260 1346 1354 1358 1374 1387 1398 1457 1469 2125 2837 2887 2891 2929 2972 2975 2985 2993 3004 3011 3013 3022 3092 3094", "poses_and_their_eV_above_it_on_the_structures_mesh": [["Rh to 3 Rh; C to 1 Rh (×3); C to 2 Rh; H to 1 Rh", 0.0], ["Rh to 2 Rh; C to 1 Rh (×3); H to 1 Rh", 1.0], ["C to 1 Rh (×3)", 1.52], ["C to 1 Rh (×3)", 1.55], ["C to 1 Rh (×3)", 1.61]], "structure_Å": "Rh1 0.00 0.00 2.14; C2 -1.10 0.69 3.90; H3 -1.87 -0.02 4.21; H4 -0.38 0.96 4.67; C5 -1.43 1.62 2.89; H6 -0.82 2.53 2.80; C7 -2.75 1.69 2.25; H8 -3.19 2.69 2.38; H9 -3.45 0.92 2.62; C10 2.90 1.36 2.26; H11 3.21 2.39 2.51; H12 3.76 0.67 2.33; C13 1.78 0.92 3.10; H14 1.32 1.72 3.70; C15 1.59 -0.42 3.52; H16 2.26 -1.19 3.11; H17 1.17 -0.65 4.50; C18 0.00 -3.13 2.18; H19 1.02 -3.18 2.58; H20 -0.53 -4.07 2.42; C21 -0.79 -1.96 2.67; H22 -0.82 -1.89 3.77; C23 -2.07 -1.76 1.97; H24 -2.58 -2.81 1.85; H25 -2.82 -1.16 2.51; Rh(s) -1.51 -0.85 0.14; Rh(s) 1.26 -0.84 0.04; Rh(s) -0.11 1.55 0.00; Rh(s) -2.79 1.53 0.14; Rh(s) 2.59 1.51 0.17; Rh(s) -0.05 -3.18 0.08; Rh(s) -2.80 -3.18 0.04"}, "run_times": ["a search for a fragment's poses with the learned potential PET-MAD (125 atoms): 641 s on 16 vCPUs (AMD EPYC).", "relaxations with a learned potential, and not DFT (125 atoms): 22 s on one shared H100.", "rev-vdW-DF2 relaxation of a slab, 7 runs (100 to 125 atoms): 59 to 1,037 s each on 16 vCPUs (AMD EPYC, Intel Xeon 6975P-C).", "rev-vdW-DF2 single point on a slab, with a search for lower electronic states, 3 runs (100 to 125 atoms): 39 to 2,460 s each on 16 vCPUs (AMD EPYC, AMD EPYC 9755).", "r²SCAN+rVV10 single point on a slab, with a search for lower electronic states, 2 runs (100 to 125 atoms): 298 to 857 s each on 16 vCPUs (AMD EPYC, AMD EPYC 9755).", "optB88-vdW single point on a slab, with a search for lower electronic states, 2 runs (100 to 125 atoms): 86 to 311 s each on 16 vCPUs (AMD EPYC, AMD EPYC 9755).", "RPBE single point on a slab, with a search for lower electronic states, 2 runs (100 to 125 atoms): 68 to 228 s each on 16 vCPUs (AMD EPYC, AMD EPYC 9755).", "rev-vdW-DF2 force constants of an adsorbate by finite differences in the DFT code, 5 runs (125 atoms): 2,541 to 2,920 s each on 16 vCPUs (AMD EPYC 9755)."]}